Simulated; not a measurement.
{"formula": "BaPd6As4", "space_group": "P-6m2", "property": "plasma frequency and Fermi velocity", "method": {"name": "r²SCAN", "program": "The DFT code and BoltzTraP2 26.3.1", "known_error": "In our tests on 28 metals, its plasma frequencies missed the measured ones by 13% in the median and were mostly too high, most of all in the magnets Fe and FeSn, at 1.7 and 2.6 times the measured."}, "notes": ["BoltzTraP2 interpolated the bands from 252 irreducible k-points. The sums over the Fermi surface are at 300 K, without spin–orbit coupling. The plasma frequency is Drude's, unscreened. All electrons are taken to have one mean free path λ, which isn't calculated. Correlations that make electrons heavier are left out."], "values": {"plasma_frequency_eV": 3.73, "rms_fermi_velocity_1e5_m_per_s": 4.11, "resistivity_times_mean_free_path_1e-16_ohm_m2": 15.3, "lowest_plasma_frequency_eV": 3.42, "highest_plasma_frequency_eV": 4.29, "resistivity_times_mean_free_path_along_best_axis_1e-16_ohm_m2": 11.7, "resistivity_times_mean_free_path_along_worst_axis_1e-16_ohm_m2": 18.0}, "structure": {"cell": {"a": 7.361, "c": 4.152}, "sites": [["Ba", "1a", 0, 0, 0], ["Pd", "3j", 0.5375, 0.4625, 0], ["Pd", "3k", 0.2037, 0.7963, 0.5], ["As", "1c", "1/3", "2/3", 0], ["As", "3k", 0.8064, 0.1936, 0.5]], "relaxed_in": "r²SCAN", "starting_structure": "a calculated one from the Alexandria database"}, "ground_state": {"method": "r²SCAN", "program": "dft", "energy_above_hull_meV_per_atom": 104, "magnetic_order": "none"}, "notes_on_the_results": {"notes": ["The plasma frequency is 3.42 eV in the ab plane and 4.29 along c, with a root mean square of 3.73. On their own k-mesh, these sums have 0.56 states per eV and atom at the Fermi level.", "The resistivity times λ is 18.0 × 10⁻¹⁶ Ω m² in the ab plane and 11.7 along c, with a harmonic mean of 15.3."]}, "run_times": {"this_property": ["r²SCAN single point with band energies (11 atoms, 270 k-points, bands at 48 k-points): 47 s on 4 vCPUs (Intel Xeon).", "r²SCAN single point with band energies, 4 runs (11 atoms, 270 k-points): from 16 s (bands at 252 k-points) to 68 s (bands at 320 k-points) on 16 vCPUs, summing to 2.4 min.", "BoltzTraP2, band interpolation and Boltzmann transport, 3 runs (11 atoms, 6 bands): from 3 s (48 irreducible k-points) to 3 s (252 irreducible k-points) on 4 vCPUs (AMD EPYC), summing to 9 s.", "Together these used 42 vCPU-minutes."]}}